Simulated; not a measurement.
{"formula": "LaAg8Al4", "space_group": "I4/mmm", "property": "electric field gradients and quadrupole couplings", "method": {"name": "r²SCAN", "program": "dft", "known_error": "In our tests on 74 crystals, 83 quadrupole couplings of various elements lay typically 10% from the measured ones, and within 25% four times in five, though small ones can be far off."}, "notes": ["The gradients are for atoms at rest. Vzz is the tensor's principal value of largest size. A coupling is the size of eQVzz/h, for the isotope's tabulated quadrupole moment Q (Stone, IAEA, INDC(NDS)-0833, 2021). A site's number counts its element's sites in the structure's order."], "caution": "Some of these results are doubtful; see the notes after them.", "structure": {"cell": {"a": 9.363, "c": 5.366}, "sites": [["La", "2a", 0, 0, 0], ["Ag", "8i", 0.3465, 0, 0], ["Ag", "8j", 0.2796, 0.5, 0], ["Al", "8f", 0.25, 0.25, 0.25]], "relaxed_in": "r²SCAN", "starting_structure": "a calculated one from the Open Quantum Materials Database"}, "values": {"sites": {"La": {"Vzz_1e21_V_per_m2": 2.05, "asymmetry": 0.0, "isotope": "139La", "quadrupole_coupling_size_MHz": 10.2, "highest_NQR_line_MHz": 2.19}, "Ag1": {"Vzz_1e21_V_per_m2": 2.47, "asymmetry": 0.75}, "Ag2": {"Vzz_1e21_V_per_m2": -3.01, "asymmetry": 0.56}, "Al": {"Vzz_1e21_V_per_m2": 0.83, "asymmetry": 0.89, "Vzz_axis": "at right angles to c", "isotope": "27Al", "quadrupole_coupling_size_MHz": 2.94, "highest_NQR_line_MHz": 0.792}}}, "ground_state": {"method": "r²SCAN", "program": "dft", "energy_above_hull_meV_per_atom": 0, "magnetic_order": "none"}, "notes_on_the_results": {"notes": ["By Löwdin's projections, Al's p orbital along the axis of Vzz holds 0.96 electrons, and the two across it 0.90 each on average. These counts move charge from anions to cations, so they compare only between sites with like neighbours, and to about 0.03 electron. In our tests an imbalance of under 0.2 electron followed the gradient poorly.", "At La, Ag1 and Ag2, a coarser mesh of k-points may change the gradient by up to a quarter, or by 0.04 × 10²¹ V/m² where it is small.", "Where the asymmetry is near 1, Vzz's sign and axis say little."]}, "run_times": {"this_property": ["r²SCAN single point with electric field gradients (13 atoms, 864 k-points): 24 s on 16 vCPUs (Intel Xeon).", "r²SCAN single point with electric field gradients (13 atoms, 384 k-points): 44 s on 4 vCPUs (AMD EPYC).", "r²SCAN single point (13 atoms, 384 k-points): 59 s on 4 vCPUs (AMD EPYC).", "Together these used 13 vCPU-minutes."]}}